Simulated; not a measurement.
{"formula": "PdCu3", "space_group": "Pm-3m", "property": "a structure, formation energy and energy above competing phases from up to four learned potentials", "method": {"name": "a look by learned potentials, starting from the crystal as relaxed in r²SCAN", "program": "UPET 0.3.1; MACE 0.3.16; ASE 3.30", "run_in": "the learned potential PET-MAD", "as_run": ["Learned potentials relaxed the crystal again, with its symmetry kept, so the structure and all values here come from their relaxations and not from DFT's. They give no moments and no gap. This is PET-MAD's structure."], "in_general": "Up to four learned potentials, and not DFT, relax the crystal, its elements and its likeliest competing phases: PET-MAD 1.6 and PET-OMATPES, which learned r²SCAN, and PET-OMat and MACE-MPA-0, which learned PBE. The first that suits it gives the values. None has dispersion or tells magnetic orders apart. For nine in ten dense, nonmagnetic crystals, volume was within 1% of r²SCAN's, and energy above competing phases within 25 meV per atom. ASE relaxes each structure, and our own scripts compare their energies. A gas is taken as a solid, with a fixed correction to r²SCAN's gas in the potentials that learned that functional."}, "notes": ["potential | learned from | space group | volume (Å³ per atom) | formation energy (eV per atom) | height above the lowest mixture (meV per atom) | height above the formula's lowest other listed structure (meV per atom)", "Fixed settings of the potentials' relaxations of a crystal and its competing phases, unless a run says otherwise: BFGS moves the atoms and the cell together, in steps of up to 0.15 Å, until the forces are under 0.003 eV/Å or ten energies in a row lie within 0.04 meV per atom. It stops after 300 steps, or fewer in a cell of over 20 atoms, and has then settled only if its energy moved by under 2 meV per atom in the last fifth of those steps."], "structure": {"cell": {"a": 3.673}, "sites": [["Pd", "1a", 0, 0, 0], ["Cu", "3c", 0, 0.5, 0.5]], "relaxed_in": "r²SCAN", "starting_structure": "a measured one from the Crystallography Open Database"}, "values": {"volume_in_a_learned_potential_at_its_own_relaxed_structure_in_Å³_per_atom": 12.36, "formation_energy_in_a_learned_potential_at_its_own_relaxed_structures_in_eV_per_atom": -0.104, "energy_above_competing_phases_in_a_learned_potential_at_its_own_relaxed_structures_in_meV_per_atom": -14}, "notes_on_the_results": {"notes": ["Learned potentials relaxed the crystal again, with its symmetry kept, so the structure and all values here come from their relaxations and not from DFT's. They give no moments and no gap. This is PET-MAD's structure.", "Relaxed PdCu₃: space group Pm-3m, 4 atoms in the primitive cell, 12.36 Å³ per atom, 9.98 g/cm³", "{\"group\": \"Pm-3m\", \"cell\": {\"a\": 3.67}, \"sites\": [[\"Pd\", \"1a\", 0, 0, 0], [\"Cu\", \"3c\", 0, 0.5, 0.5]]}", "Neighbours: Pd has 12 Cu at 2.60 Å [cuboctahedron]. Cu has 4 Pd at 2.60 Å and 8 Cu at 2.60 Å [cuboctahedron]. The shortest Pd–Pd distance is 3.67 Å.", "PET-MAD | r²SCAN | Pm-3m | 12.36 | −0.104 | −14 | −2", "PET-OMATPES | r²SCAN | Pm-3m | 12.39 | −0.100 | −13 | −2", "PET-OMat | PBE | Pm-3m | 12.77 | −0.107 | −12 | −2", "MACE-MPA-0 | PBE | Pm-3m | 12.91 | −0.107 | −13 | −2", "Each potential's energies are on its own scale. It relaxed the elements too, and the listed phases that were likeliest to compete: 17 compounds of other formulas and 2 other structures of this formula. In PET-MAD the energy above these competing phases is −14 meV per atom, which is the height above the mixture. The crystal lies within 5 meV per atom of the lowest other listed structure in that potential, which counts as a tie.", "In each potential, the lowest mixture is 62% Pd₃Cu₇ (from OQMD, space group C2/m) and 38% PdCu₅ (from Alexandria, space group Cmmm), by atoms. In each potential, the formula's lowest other listed structure is PdCu₃ (from the Materials Project, space group P4/mmm).", "Relaxing the crystal took 2 steps in PET-MAD, 2 steps in PET-OMATPES (from PET-MAD's result), 3 steps in PET-OMat and 3 steps in MACE-MPA-0."]}, "run_times": {"this_calculation": ["The learned potentials MACE-MPA-0, PET-MAD, PET-OMat and PET-OMATPES, relaxation in each, 24 runs: from 8 s (4 atoms) to 29 s (20 atoms) on 4 vCPUs (AMD EPYC), summing to 7.9 min."]}}